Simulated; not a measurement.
{"formula": "Li4SmTm3Te8", "space_group": "R-3m", "property": "effective masses", "method": {"name": "r²SCAN+rVV10 without spin–orbit coupling or phonons, as the bare bands' conductivity masses, averaged over each edge's carriers at 300 K", "program": "Our DFT code and BoltzTraP2 26.3.1", "known_error": "We have no test with 4f electrons in the core, and in our tests against HSE06 with spin–orbit coupling, r²SCAN's mean masses were 8% off for the electrons of 12 semiconductors and 13% off for the holes of nine, which were mostly too light."}, "notes": ["A carrier's mass is the harmonic mean over directions.", "The distance to the next band is the least at one k-point, among the states within 0.1 eV of the edge.", "Spin–orbit coupling on its heavy atoms can change the masses markedly.", "Real 4f levels, which are left out, can lie within the gap, and then take the place of a band edge.", "The calculated cell is nearly 4 copies of a smaller one. That folds the bands, so the next band can be the same one, brought from another wavevector.", "The remaining notes are on the crystal's structure and ground state.", "Sm and Tm are calculated as trivalent, with their 4f electrons held in the core, so those moments and levels are left out. Their PAW files are pslibrary's, regenerated with an added f projector that was set by agreement with VASP.", "Sm's empty 4f level may really lie below the conduction band, and narrow the gap. Tm's empty 4f level may really lie below the conduction band, and narrow the gap.", "The gap in r²SCAN+rVV10 is typically 20 to 30% too narrow, by our tests.", "With spin–orbit coupling a gap in r²SCAN+rVV10 is usually too narrow, so it needn't be nearer the real one than the gap without.", "The ground state's values with spin–orbit coupling are our DFT code's without it, plus the changes that VASP finds in r²SCAN, since our DFT code can't add it with our PAW files that hold 4f electrons in the core."], "caution": "The crystal's structure or ground state is in some doubt; see the notes after the results.", "values": {"electron_mass_mₑ": 0.42, "electron_masses_by_direction_mₑ": {"in the ab plane": 0.38, "along c": 0.54}, "electron_density_of_states_mass_mₑ": 0.95, "effective_density_of_conduction_states_at_300_K_per_cm3": 2.3e+19, "distance_to_the_next_conduction_band_eV": 0.0, "hole_mass_mₑ": 0.58, "hole_masses_by_direction_mₑ": {"in the ab plane": 0.77, "along c": 0.38}, "hole_density_of_states_mass_mₑ": 1.9, "effective_density_of_valence_states_at_300_K_per_cm3": 6.4e+19, "distance_to_the_next_valence_band_eV": 0.0}, "structure": {"cell": {"a": 8.603, "c": 21.017}, "sites": [["Li", "3a", 0, 0, 0], ["Li", "9e", 0.5, 0, 0], ["Sm", "3b", 0, 0, 0.5], ["Tm", "9d", 0.5, 0, 0.5], ["Te", "6c", 0, 0, 0.2502], ["Te", "18h", 0.1632, 0.8368, 0.0818]], "relaxed_in": "r²SCAN+rVV10", "starting_structure": "a calculated one from the Alexandria database"}, "ground_state": {"method": "r²SCAN+rVV10", "program": "our DFT code", "energy_above_hull_meV_per_atom": 6, "magnetic_order_without_4f_moments": "none"}, "notes_on_the_results": {"notes": ["Two bands meet at the conduction bottom, to within 5 meV.", "The remaining notes are on the crystal's structure and ground state.", "The ground state's band edges weren't searched for again with spin–orbit coupling, so its gap with that may be too wide."]}, "run_times": {"this_property": ["Our DFT code, r²SCAN+rVV10 single point with band energies, 6 runs (16 atoms, 3×3×3 k-mesh): from 8 s (bands at 19 k-points) to 51 s (bands at 320 k-points) on 16 vCPUs (Intel Xeon), summing to 2.7 min.", "Our DFT code, r²SCAN+rVV10 single point with band energies (16 atoms, 3×3×3 k-mesh, bands at 1 k-point): 21 s on 4 vCPUs (Intel Xeon).", "BoltzTraP2, band interpolation and Boltzmann transport (16 atoms, 6 bands, 600 irreducible k-points): 10 s on 4 vCPUs (Intel Xeon).", "Together these used 45 vCPU-minutes."]}}